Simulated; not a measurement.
{"step": "SiCl3CH3* → SiCl2CH3* + Cl*", "face": "HfSi(210)", "about": "Part of a network of reactions for the thermal atomic layer deposition of HfSi on itself. The slab was cut from the crystal at rev-vdW-DF2's lattice (a = 6.878, b = 3.778, c = 5.234 Å), and is 6.0 Å thick, with its lowest 42% of atoms held and Si outermost. In rev-vdW-DF2 it had the lowest surface energy of 39 endings of 9 low-index faces that aren't polar, each in its smallest cell, at chemical potentials midway between those of the film's equilibria with its two neighbouring solids. In rev-vdW-DF2's tests of this slab with Cl, CO and an adatom, a finer k-mesh than the energies' moved an energy of adsorption by up to 0.004 eV (0.2%), a wider cell (where the site was the same) by 0.009 eV (0.5%), and more held layers by 0.07 eV (4.1%), where the percentages are of those energies' mean size.", "method": "Plane-wave PAW DFT in our DFT code. rev-vdW-DF2 made the structures and vibrations, from starts that learned potentials proposed, and r²SCAN+rVV10, optB88-vdW and RPBE are single points on those structures. optB88-vdW is close kin to rev-vdW-DF2, so their agreement shows little, and RPBE has no dispersion, so it binds large fragments too weakly. A star marks what is adsorbed. Each fragment is alone in its cell on a clean face, where a film that grows is crowded and rough. Energies are electronic, with no zero-point energy unless they say so. The slab is Hf24Si24, with its lowest 20 atoms held, in a cell of 1.07 nm² by 25 Å, with a dipole correction. Its k-mesh is 2×2 shifted for structures and 3×3 for energies, which are extrapolated from a Gaussian smearing of 0.2 eV. Each energy had a search for lower electronic states. rev-vdW-DF2's also tested for a magnet, and the other methods have spin only where it found one. Wavenumbers are with the slab held still, so by the reduced mass the stretch of a bond to one of its atoms is too low, by up to about half where that atom is much the lighter. Reactants and products are each at their lowest found, and apart, from runs that aren't among those timed here. For a metal complex that any cycle doses, a whole silane, H2, O2, O3 and N2O, that is only among the forms in which it lands from the gas. Free molecules and solids were relaxed in rev-vdW-DF2 too, in cells and meshes of their own, and each method has one cutoff for them and the slab. Atoms count as bonded within 1.22 times the sum of their covalent radii plus 0.1 Å, and hollows of different stacking aren't told apart.", "search": "The learned potential PET-MAD began 18 scans and 40 guesses with the bonds half made, and refined the lowest, which it also tried at 24 other places. Another learned potential climbed from 32 copies of the lowest tops. DFT tried 3 of the lowest paths, and a lower one may exist. Moves between sites and conformers are taken to be faster than the step. One calculator jumped between all these structures, which is the likely cause of any warning on its trajectory's energy.", "known_errors": ["Against 15 barriers of small molecules on Ru, Rh, Ir and NiAl, derived from measurements (three are those of functionals that match molecular beams, one of them RPBE), the mean absolute error was 0.41 eV (46% of the mean size) in rev-vdW-DF2, 0.50 (55%) in r²SCAN+rVV10, 0.35 (39%) in optB88-vdW and 0.16 (18%) in RPBE. On average rev-vdW-DF2 put the 7 from the gas 0.56 eV (77%) too low, the 5 splittings on the surface 0.29 eV (31%) too low and the 3 recombinations 0.28 eV (22%) too high. In rev-vdW-DF2, 29 differences between them of over 0.2 eV (0.87 on average) were 58% off, and 86% had the right sign. So rev-vdW-DF2 missed our pass mark (0.2 eV and 25%, with differences under 50% off and 85% right in sign). RPBE met it. Trends between faces are barely tested. No measured case had a halogen, a precursor or a large ligand, or was on Mo or a silicide.", "A random 162 steps were searched again on PET-MAD alone, about three times as hard and from another seed. In rev-vdW-DF2 its top was over 0.1 eV lower (about 14% of a typical barrier) in 24, and that much higher in 11. Only 10 of the lower ones were converged saddles that lead to the products, and those were at most 0.5 eV lower.", "As a test of the program alone, VASP made r²SCAN+rVV10 single points on the same structures for 1099 steps of smaller fragments without spin. Its barriers differed from our DFT code's by a mean 0.004 eV (0.6% of their mean size), and by at most 0.03."], "outcome": "The top is a saddle that was converged on DFT's forces, with a negative curvature along its mode. DFT relaxations from its two sides gave the structures before and after it. Those could stop at 0.05 eV/Å, so either may be a shelf and no true minimum.", "top_above_the_reactants_eV": {"rev-vdW-DF2": 0.32, "r²SCAN+rVV10": 0.36, "optB88-vdW": 0.33, "RPBE": 0.45, "range": "0.13 eV, 36% of their mean size (0.04 eV without RPBE)"}, "top_above_the_free_molecule_eV": {"rev-vdW-DF2": -0.39, "r²SCAN+rVV10": -0.39, "optB88-vdW": -0.47, "RPBE": 0.58, "range": "1.05 eV, 230% of their mean size (0.08 eV without RPBE)", "signs": "differ, but only by RPBE's"}, "reaction_energy_eV": {"rev-vdW-DF2": -1.87, "r²SCAN+rVV10": -1.79, "optB88-vdW": -1.88, "RPBE": -1.46, "range": "0.42 eV, 24% of their mean size (0.09 eV without RPBE)", "signs": "agree"}, "rates": {"about": "By transition-state theory, at kT/h over the highest in free energy of the top and the two sides, with no tunnelling, diffusion or count of equivalent paths. Where two fragments meet, a constant is per site, and is to be multiplied by both coverages. The adsorbate's atoms vibrate harmonically on a rigid slab, with imaginary modes and those under 50 cm⁻¹ raised to that, which understates the entropy of what is loosely bound.", "°C": [200, 300, 400], "forward": {"rev-vdW-DF2_zero_point_change_to_the_top_eV": -0.02, "rev-vdW-DF2_prefactor_over_the_top_at_300_°C_per_s": "2.1e+12", "log10_rate_constant_per_s": {"rev-vdW-DF2": [9.0, 9.6, 10.0], "r²SCAN+rVV10": [8.6, 9.3, 9.7], "optB88-vdW": [9.0, 9.6, 10.0], "RPBE": [7.7, 8.5, 9.1], "range": [1.3, 1.1, 0.9], "range_without_RPBE": [0.4, 0.3, 0.3]}}, "backward": {"rev-vdW-DF2_zero_point_change_to_the_top_eV": 0.02, "rev-vdW-DF2_prefactor_over_the_top_at_300_°C_per_s": "4.1e+12", "log10_rate_constant_per_s": {"rev-vdW-DF2": [-10.9, -6.8, -4.0], "r²SCAN+rVV10": [-10.5, -6.5, -3.7], "optB88-vdW": [-11.1, -7.0, -4.1], "RPBE": [-8.0, -4.4, -1.9], "range": [3.1, 2.6, 2.2], "range_without_RPBE": [0.6, 0.5, 0.4]}}, "from_the_gas": {"about": "Of an ideal gas that is trapped at every collision, and then either leaves or takes this step, on 15 sites a nm².", "collisions_per_site_and_s_at_10_Pa": [6600.0, 6000.0, 5500.0], "log10_chance_per_collision": {"rev-vdW-DF2": [-0.5, -0.9, -1.2], "r²SCAN+rVV10": [-0.5, -0.9, -1.2], "optB88-vdW": [-0.1, -0.4, -0.7], "RPBE": [-10.6, -9.4, -8.5], "range": [10.5, 9.0, 7.8], "range_without_RPBE": [0.4, 0.5, 0.5]}}}, "in_rev-vdW-DF2": {"apart": {"SiCl3CH3*": "Cl to 1 Hf", "SiCl2CH3*": "Si to 1 Hf; Cl to 1 Hf (×2)", "Cl*": "Cl to 1 Hf"}, "along_the_path": {"before": {"eV_against_the_top_on_the_structures_mesh": -0.3, "parting_Si5–Cl8_Å": 2.05, "bonded": "Cl to 1 Hf"}, "top": {"eV_against_the_top_on_the_structures_mesh": 0.0, "parting_Si5–Cl8_Å": 2.12, "bonded": "Cl to 1 Hf (×2)"}, "after": {"eV_against_the_top_on_the_structures_mesh": -1.53, "parting_Si5–Cl8_Å": 3.48, "bonded": "Si to 1 Hf and 1 Si; Cl to 1 Hf (×3)"}}, "at_the_top": {"bonds_to_the_slab_Å": {"Cl6–Hf(s)": [2.84], "Cl8–Hf(s)": [3.08]}, "own_bonds_Å": {"C1–H2": 1.1, "C1–H3": 1.1, "C1–H4": 1.1, "C1–Si5": 1.86, "Si5–Cl6": 2.15, "Si5–Cl7": 2.07, "Si5–Cl8": 2.12}, "bader_charge_e": -0.16, "bader_charges_e": {"C1": -0.75, "H2": 0.05, "H3": 0.05, "H4": 0.05, "Si5": 2.68, "Cl6": -0.75, "Cl7": -0.73, "Cl8": -0.75}, "work_function_eV": {"clean": 4.4, "with_it": 4.19}, "d_band_centre_of_the_bonded_atoms_when_clean_eV": 1.36, "largest_move_of_a_slab_atom_Å": 0.13, "wavenumbers_cm-1": "64i 24 28 46 66 83 105 149 173 210 217 222 351 457 488 717 788 800 1234 1382 1386 2939 3027 3030", "structure_Å": "C1 0.00 0.00 3.00; H2 0.60 0.56 2.26; H3 -1.06 0.09 2.72; H4 0.15 0.42 4.00; Si5 0.50 -1.79 3.03; Cl6 2.52 -2.09 2.40; Cl7 0.73 -2.36 5.01; Cl8 -1.03 -3.16 2.48; Hf(s) 3.01 -1.53 -0.35; Hf(s) -2.11 -2.69 -0.36"}}, "notes": ["SiCl3CH3* is taken as it lands from the gas, with no full bond from its Si to the slab. A form with one may be much lower, and may be the one in which it lands on another face.", "In RPBE the reactant lies above the free molecule at this structure, so that method's rates here mean little."], "run_times": ["a search for a fragment's poses with the learned potential PET-MAD (56 atoms): 235 s on 16 vCPUs (AMD EPYC).", "a search for a step's saddles with the learned potential PET-MAD (56 atoms): 1,122 s on 16 vCPUs (Intel Xeon).", "rev-vdW-DF2 search for a saddle and its ends in our DFT code, with the learned potential PET-MAD choosing the steps, 2 runs (56 atoms): 468 to 875 s each on 16 vCPUs (AMD EPYC).", "rev-vdW-DF2 relaxation of a slab in our DFT code (48 atoms): 69 s on 16 vCPUs (Intel Xeon).", "rev-vdW-DF2 single point on a slab in our DFT code, with a search for lower electronic states, 3 runs (48 to 56 atoms): 46 to 207 s each on 16 vCPUs (AMD EPYC).", "r²SCAN+rVV10 single point on a slab in our DFT code, with a search for lower electronic states, 2 runs (48 to 56 atoms): 94 to 123 s each on 16 vCPUs (AMD EPYC).", "optB88-vdW single point on a slab in our DFT code, with a search for lower electronic states, 2 runs (48 to 56 atoms): 47 to 55 s each on 16 vCPUs (AMD EPYC, Intel Xeon).", "RPBE single point on a slab in our DFT code, with a search for lower electronic states, 2 runs (48 to 56 atoms): 33 to 62 s each on 16 vCPUs (AMD EPYC).", "searches for saddles and their ends with a learned potential, and not DFT (56 atoms): 18 s on one shared H100.", "rev-vdW-DF2 force constants of an adsorbate by finite differences in our DFT code, 2 runs (56 atoms): 520 to 531 s each on 16 vCPUs (AMD EPYC, Intel Xeon)."]}